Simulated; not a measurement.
{"formula": "Y2MgNi", "space_group": "P4/mmm", "property": "Bader charges", "method": {"name": "r²SCAN, with Bader's analysis of the density", "program": "our DFT code", "known_error": "In our tests on over 100 crystals, our DFT code's and VASP's mean charges of an element differed by 0.01 e in the median, and by about 0.3 e at most, in perchlorates, where our DFT code's match a calculation with all the electrons."}, "notes": ["A Bader charge is not an oxidation state: in a salt it's usually smaller, and in an alloy it also counts how the atoms share the space.", "Our own script averages the atoms' charges, and gives any maximum of the density on a bond between two like atoms of a non-metal or metalloid to those atoms.", "Electrons between the atoms, as in an electride, count as an atom's unless the density has a maximum there."], "structure": {"cell": {"a": 3.45, "c": 7.887}, "sites": [["Y", "2g", 0, 0, 0.2967], ["Mg", "1c", 0.5, 0.5, 0], ["Ni", "1d", 0.5, 0.5, 0.5]], "relaxed_in": "r²SCAN", "starting_structure": "a calculated one from the Alexandria database"}, "values": {"mean_charges_e": {"Y": 1.27, "Mg": -0.54, "Ni": -2.0}, "mean_basin_volumes_Å3": {"Y": 19.3, "Mg": 28.3, "Ni": 26.9}}, "ground_state": {"method": "r²SCAN", "program": "our DFT code", "energy_above_hull_meV_per_atom": 34, "magnetic_order": "none"}, "run_times": {"this_property": ["Our DFT code, r²SCAN single point with Bader charges (4 atoms, 2,250 k-points): 26 s on 4 vCPUs (AMD EPYC)."]}}